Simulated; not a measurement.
{"formula": "LaCu3Si2", "space_group": "C2/m", "property": "orbital make-up of the electronic states", "method": {"name": "r²SCAN, with Löwdin's projections of the states", "program": "our DFT code", "known_error": "In our tests on 61 crystals, our DFT code and VASP agreed within 0.05 eV on a centre and 1 point on a share nine times in ten, but another choice of orbitals often changes a share by 10 to 60% of itself, and typically moves a centre by 0.1 eV, or by 0.3 for an early metal's d and 0.7 for a metal's p."}, "notes": ["Our DFT code projects the states on free atoms' orbitals, made orthogonal by Löwdin's method, and our own script averages over energy, so counts and shares are approximate.", "A shell's centre is the mean energy of the middle 80% of its filled states, over all its element's atoms, and its marks are the means around their 10% and 90% points. Its count includes its share of the bonds, so a formally empty shell has one too.", "Energies are from the Fermi level, and states are counted down to −12 eV, or −17 for La 5d and Si 3p. A shell may have gaps between its marks, so its centre is a mean and needn't be a level. Weight in a distant band can pull a mark far out, and the centre too.", "Densities of states are of both spins, and are converged to about 5%, except beside narrow peaks and in dips. Those at the Fermi level are averaged over about 0.1 eV, so beside a steep edge they take in its tail.", "The rest of the states lies in shells that aren't named, such as most elements' outer s, or in no orbital, as between the atoms. Most metals' empty p shells aren't projected on, so their neighbours' counts and shares take in part of that weight.", "The d shell of La is wide enough to take in part of the neighbours' states, so its weight in the filled states and at the Fermi level can be too high.", "The f shell of La is empty in the free atom, so its count is mixed in from other states, and its weight in the filled states and at the Fermi level depends much on the projection."], "structure": {"cell": {"a": 15.031, "b": 4.011, "c": 7.13, "beta": 114.08}, "sites": [["La", "4i", 0.1542, 0, 0.0785], ["Cu", "4i", 0.0301, 0, 0.3626], ["Cu", "4i", 0.315, 0, 0.5529], ["Cu", "4i", 0.4094, 0, 0.3409], ["Si", "4i", 0.1826, 0, 0.6572], ["Si", "4i", 0.4798, 0, 0.8194]], "relaxed_in": "r²SCAN", "starting_structure": "a calculated one from the Alexandria database"}, "values": {"filled_shells": {"La 5d": {"electrons_per_atom": 2.4, "centre_eV": -2.49, "lower_mark_eV": -7.6, "upper_mark_eV": -0.4}, "La 4f": {"electrons_per_atom": 0.2, "centre_eV": -1.82, "lower_mark_eV": -5.3, "upper_mark_eV": -0.2}, "Cu 3d": {"electrons_per_atom": 9.7, "centre_eV": -3.41, "lower_mark_eV": -4.6, "upper_mark_eV": -2.2}, "Si 3p": {"electrons_per_atom": 3.3, "centre_eV": -3.18, "lower_mark_eV": -6.6, "upper_mark_eV": -0.6}}, "states_at_the_fermi_level_per_eV_per_atom": 0.31, "mean_states_per_eV_per_atom_in_ranges_from_the_fermi_level": {"−1.5 to 0 eV": 0.52, "−0.3 to 0 eV": 0.41, "0 to 0.3 eV": 0.27, "0 to 1.5 eV": 0.24}, "shares_at_the_fermi_level_percent": {"Si 3p": 40, "La 5d": 24, "Cu 3d": 17, "La 4f": 4, "the rest": 15}, "states_at_the_fermi_level_per_eV_per_atom_of_its_element": {"La 5d": 0.45, "La 4f": 0.078, "Cu 3d": 0.11, "Si 3p": 0.37}}, "ground_state": {"method": "r²SCAN", "program": "our DFT code", "energy_above_hull_meV_per_atom": 53, "magnetic_order": "none"}, "notes_on_the_results": {"notes": ["Within 1.5 eV of the Fermi level the density of states, per eV and atom and averaged over about 0.1 eV, is highest (0.72) at the lower end of that range. Within 1.5 eV of the Fermi level it is lowest (0.21) at +1.35 eV."]}, "run_times": {"this_property": ["Our DFT code, r²SCAN single point with density of states (12 atoms, 486 k-points, 2,890-point k-mesh for the density of states): 85 s on 16 vCPUs (AMD EPYC)."]}}